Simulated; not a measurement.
{"formula": "CrZnAl2", "space_group": "I4/mmm", "property": "plasma frequency and Fermi velocity", "method": {"name": "r²SCAN", "program": "The DFT code and BoltzTraP2 26.3.1", "known_error": "In our tests on 28 metals, its plasma frequencies missed the measured ones by 13% in the median and were mostly too high, most of all in the magnets Fe and FeSn, at 1.7 and 2.6 times the measured."}, "notes": ["BoltzTraP2 interpolated the bands from 1363 irreducible k-points. The sums over the Fermi surface are at 300 K, without spin–orbit coupling, averaged over magnetic domains. The plasma frequency is Drude's, unscreened. All electrons are taken to have one mean free path λ, which isn't calculated. Correlations that make electrons heavier are left out.", "These are the figures of the magnetic order that is given, and can change much with that order.", "The remaining notes are on the crystal's structure and ground state.", "r²SCAN puts the magnetic metals Cr, Fe and Co too low in energy beside many of their compounds, so one that has been made can seem unstable, most of all where that element is among its competing phases.", "r²SCAN can give a metal moments that are too large, or that the real one lacks, and can choose the wrong order."], "caution": "The crystal's structure or ground state is in some doubt; see the notes after the results.", "values": {"plasma_frequency_eV": 3.75, "rms_fermi_velocity_1e5_m_per_s": 4.52, "resistivity_times_mean_free_path_1e-16_ohm_m2": 17.6, "lowest_plasma_frequency_eV": 3.57, "highest_plasma_frequency_eV": 3.84, "resistivity_times_mean_free_path_along_best_axis_1e-16_ohm_m2": 17.2, "resistivity_times_mean_free_path_along_worst_axis_1e-16_ohm_m2": 18.6}, "structure": {"cell": {"a": 3.817, "c": 8.021}, "sites": [["Cr", "2a", 0, 0, 0], ["Zn", "2b", 0, 0, 0.5], ["Al", "4d", 0, 0.5, 0.25]], "relaxed_in": "r²SCAN", "starting_structure": "a calculated one from the Alexandria database"}, "ground_state": {"method": "r²SCAN", "program": "dft", "energy_above_hull_meV_per_atom": 64, "magnetic_order": "antiferromagnetic"}, "notes_on_the_results": {"notes": ["The plasma frequency is 3.84 eV in the ab plane and 3.57 along c, with a root mean square of 3.75. On their own k-mesh, these sums have 0.38 states per eV and atom at the Fermi level.", "The resistivity times λ is 17.2 × 10⁻¹⁶ Ω m² in the ab plane and 18.6 along c, with a harmonic mean of 17.6.", "The remaining notes are on the crystal's structure and ground state.", "In its magnetic order, a distortion strains the crystal by up to 1.4% and shifts atoms by up to 0.03 Å, which is averaged out in the structure that is given."]}, "run_times": {"this_property": ["r²SCAN single point with band energies, 6 runs (8 atoms, 810 k-points, spin-polarised): from 15 s (bands at 163 k-points) to 31 s (bands at 514 k-points) on 16 vCPUs (Intel Xeon), summing to 2.1 min.", "BoltzTraP2, band interpolation and Boltzmann transport, 3 runs (8 atoms, 10 bands): from 8 s (163 irreducible k-points) to 16 s (1,363 irreducible k-points) on 4 vCPUs (AMD EPYC), summing to 35 s.", "Together these used 36 vCPU-minutes."]}}